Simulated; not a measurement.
{"material": "amorphous HfSiO₄ on InAs", "family": "amorphous insulators on silicon, germanium and other cubic channels", "design": {"channel": "InAs", "host": "Si", "guest": "Hf", "share": 0.5, "nitrogen": 0}, "what": "band alignment of amorphous HfSiO₄ and InAs(001), as the mean of 10 stacks", "method": "A stack is periodic, with two abrupt interfaces on InAs(001), and has no native oxide, interlayer, hydrogen or fixed charge. Both of the channel's faces end in In. The insulator has just enough extra anions to take the electrons of the faces' cut bonds. The insulator was melted and quenched between the faces by the learned potential PET-MAD, with every mass set to 25 u, under restraints that keep the channel whole, its back bonds free of anions, the anions apart and the film unpolarised. Then r²SCAN relaxed it for up to about eight steps at one k-point, with the channel's inner planes held, and lined up the two sides by the potentials at their atoms. The insulator's edges are medians over 6 cells of the glass alone, which PET-MAD quenched and r²SCAN relaxed. They are from PBE0 with 1/ε∞ of exact exchange, in one snapshot of PET-MAD's zero-point and 300 K vibrations. The channel's edges are HSE06's at r²SCAN's lattice, with the valence edge raised as spin–orbit coupling raises r²SCAN's. The code is our DFT code, but for the channel's lattice and spin–orbit shift and the glass's ε∞, which are VASP's. The optical permittivity is from r²SCAN in VASP.", "check_against_measurements": {"summary": "This method failed its check, against internal photoemission from one group on 12 channels and photoemission from seven groups on silicon. Between channels, a change in the insulator's conduction edge over the channel's valence edge was 0.68 eV off (root mean square), where 0.5 was allowed and predicting no change gives 0.70. A change of insulator was 0.69 eV off for electrons, against 0.64, and 0.87 for holes, against 0.92. Without silica, both were about twice as far off as predicting no change. Against internal photoemission, the conduction edges of insulators other than silica lay 0.5 eV too low on silicon, on average, and 0.5 eV too high on germanium. Barriers for holes were 0.7 eV too high on average, and Al₂O₃'s and HfO₂'s on silicon 0.9 to 2.3 eV too high. Nine of the alloy channels weren't compared, SiGe among them. The channel's gap, which the barrier for electrons subtracts, is unchecked, as are the density, the permittivity and the bonds.", "properties": {}}, "caveats": ["The potential feels no long-range field, and it sets where the ions near the interface end up, and so the interface's dipole. Melting eight pairs again in r²SCAN moved their mean barriers by up to 0.7 eV, and the standard errors leave that out.", "A stack has a gap if r²SCAN gives it over 0.3 eV at its one k-point. The others are averaged in, and the mean is unsound if they are the majority.", "By our own rule, a cell is partly crystallised if its cations' strongest Bragg peak is over half a perfect crystal's. Glassy ones have 0.15 to 0.4 of it, and some lie between.", "The hybrid's gaps of these glasses can miss those of real films by about 2 eV either way. Silica's is 9.9 eV against a measured 8.9 (Afanas'ev and Stesmans, 2000)."], "percent_of_stacks_with_a_gap": 100.0, "channel_gap_ev": 0.236, "values": {"electron_barrier_ev": 4.222, "hole_barrier_ev": 3.103, "insulator_gap_ev": 7.56, "density_g_cm3": 5.17, "optical_permittivity": 2.932}, "standard_errors_of_sampling": {"electron_barrier_ev": 0.167, "hole_barrier_ev": 0.113, "insulator_gap_ev": 0.157, "density_g_cm3": 0.079, "optical_permittivity": 0.036}, "standard_deviation_between_stacks_ev": 0.305, "with_the_glass_edges_from": {"r2scan": {"electron_barrier_ev": 3.295, "hole_barrier_ev": 1.52}, "hse06": {"electron_barrier_ev": 3.661, "hole_barrier_ev": 2.283}, "dielectric_dependent_pbe0_at_rest": {"electron_barrier_ev": 4.318, "hole_barrier_ev": 3.243}}, "partly_crystallised_but_counted_with_the_rest": {"stacks": "0 of 10", "cells_of_the_glass": "0 of 6"}, "definitions": "The barrier for holes is the channel's valence edge less the insulator's, and that for electrons is the insulator's conduction edge less the channel's. By our own rule, the glass's valence edge passes over one filled level for every 20 anions, which in oxides usually puts it 0.2 to 0.7 eV under the highest, and with nitrogen can put it further. Its conduction edge passes over up to as many empty levels that are spread over fewer than ten atoms.", "run_times": ["r²SCAN and HSE06 on the channel's crystal in our DFT code (8 atoms): 52 s on 16 vCPUs (AMD EPYC).", "melt, quench and vibrations of the glass with PET-MAD, 6 runs (108 atoms): 848 to 2,033 s each on 4 vCPUs (AMD EPYC, Intel Xeon).", "r²SCAN relaxation of the glass in our DFT code, 6 runs (108 atoms): 125 to 521 s each on 16 vCPUs (AMD EPYC, Intel Xeon).", "levels of the glass in our DFT code, once with HSE06 and twice with dielectric-dependent PBE0, 6 runs (108 atoms): 339 to 556 s each on 16 vCPUs (AMD EPYC).", "melt and quench of the insulator on the channel with PET-MAD, 10 runs (262 atoms): 692 to 3,668 s each on 16 vCPUs (AMD EPYC, Intel Xeon).", "r²SCAN relaxation of the stack in our DFT code, 10 runs (262 atoms): 321 to 1,070 s each on 16 vCPUs (AMD EPYC, Intel Xeon)."]}